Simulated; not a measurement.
{"formula": "CaYMn2O6", "space_group": "Pmn2_1", "property": "band gap", "method": {"name": "HSE06, without phonons or spin–orbit coupling", "program": "dft", "known_error": "In our tests HSE06 and r²SCAN disagreed on which magnets are half-metals, as on Co₂MnSi and Co₂FeSi, and we have no test of one spin's gap against measurement."}, "notes": ["HSE06 exaggerates a metal's splitting of the spins, and can make a half-metal of one that really has no such gap, or no moments.", "The calculation keeps the crystal's symmetry, so it could miss a gap that needs orbitals or charges to order, or atoms to pair.", "The remaining notes are on the crystal's structure and ground state.", "r²SCAN+U can choose the wrong magnetic order, or give one to a crystal that really has none."], "caution": "The crystal's structure or ground state is in some doubt; see the notes after the results.", "structure": {"cell": {"a": 7.483, "b": 5.461, "c": 5.286}, "sites": [["Ca", "2a", 0, 0.1992, 0], ["Y", "2a", 0, 0.6886, 0.4742], ["Mn", "4b", 0.25, 0.2461, 0.4887], ["O", "2a", 0, 0.2774, 0.5703], ["O", "2a", 0, 0.7731, 0.8934], ["O", "4b", 0.2022, 0.9498, 0.29], ["O", "4b", 0.2061, 0.4604, 0.1986]], "relaxed_in": "r²SCAN+U (U = 1.7 eV on Mn)", "starting_structure": "a calculated one from the Materials Project"}, "values": {"band_gap_eV": 0.0, "gap_of_one_spin_eV": 4.63, "sizes_of_the_largest_moments_within_atomic_spheres_μB": {"Mn": 3.12}}, "ground_state": {"method": "r²SCAN+U", "program": "dft", "energy_above_hull_meV_per_atom": 0, "band_gap_eV": 0.0, "magnetic_order": "ferromagnetic"}, "notes_on_the_results": {"notes": ["It is a half-metal in HSE06: the minority spin has a gap of 4.63 eV, with the Fermi level about 2.5 eV above the gap's lower edge.", "In r²SCAN+U it is a half-metal too.", "The remaining notes are on the crystal's structure and ground state.", "The crystal's relaxation began in space group Pm with 20 atoms in the primitive cell, and ended within 0.03 Å of the higher symmetry of space group Pmn2_1.", "The crystal comes out as a metal with its U, which suits insulators: a U favours moments, and an order of charges or orbitals that would open a gap can be missed."]}, "run_times": {"this_property": ["HSE06 single point with band energies, 2 runs (20 atoms, 90 k-points, bands at 8 k-points, spin-polarised): 2.8 to 3.2 min each on 16 vCPUs (AMD EPYC).", "PBEsol+U single point, 6 runs (20 atoms, 18 k-points, spin-polarised): 11 to 16 s each on 4 vCPUs (AMD EPYC), summing to 83 s.", "PBEsol+U search for the lowest filling of the orbitals (20 atoms, 18 k-points, spin-polarised, light settings): 1.9 min on 4 vCPUs (AMD EPYC).", "Together these used 1.8 vCPU-hours."]}}